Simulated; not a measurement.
{"formula": "SrNpN3", "space_group": "C2/m", "property": "refractive index and optical absorption", "method": {"name": "r²SCAN with spin–orbit coupling, by independent particles, with the shift that would give HSE06's gap without the coupling, and without excitons, local fields or phonons", "program": "dft", "known_error": "In our tests it missed 15 measured gaps of compounds of Tl, Pb or Bi by 0.4 eV on average, mostly too low, and eight refractive indices were 4% too high."}, "notes": ["Each transition is smeared by 0.1 eV, which limits how well an onset is placed.", "The remaining notes are on the crystal's structure and ground state.", "The ground state's two gaps alone don't show whether spin–orbit coupling has inverted the bands.", "With spin–orbit coupling a gap in r²SCAN is usually too narrow, unless the bands are inverted, so it needn't be nearer the real one than the gap without."], "caution": "Some of these results are doubtful; see the notes after them.", "structure": {"cell": {"a": 10.182, "b": 5.916, "c": 5.962, "beta": 124.17}, "sites": [["Sr", "4i", 0.2479, 0, 0.7425], ["Np", "2a", 0, 0, 0], ["Np", "2d", 0, 0.5, 0.5], ["N", "4i", 0.219, 0, 0.1649], ["N", "8j", 0.0292, 0.2645, 0.2956]], "relaxed_in": "r²SCAN", "starting_structure": "a calculated one from the Alexandria database"}, "values": {"refractive_index_at_long_wavelengths": 3.51, "electronic_permittivity": 12.3, "refractive_index_at_589_nm": 3.39, "refractive_index_at_589_nm_by_polarisation": {"nearly perpendicular to the bc plane": 3.03, "at 4° from c": 3.57, "along b": 3.58}, "birefringence_at_long_wavelengths": 0.934, "birefringence_at_589_nm": 0.552, "abbe_number": null, "onset_of_direct_absorption_at_1_per_μm_eV": 1.03, "onset_above_band_gap_eV": 0.01, "onset_of_direct_absorption_at_10_per_μm_eV": 1.07, "direct_absorption_at_589_nm_per_μm": 26, "efficiency_of_an_ideal_solar_cell_0.5_μm_thick_by_direct_absorption_percent": 31.2}, "ground_state": {"method": "r²SCAN", "program": "dft", "energy_above_hull_meV_per_atom": 22, "magnetic_order": "none"}, "notes_on_the_results": {"notes": ["Every transition is moved up by 0.81 eV, which without the coupling would make the least direct gap 1.19 eV, as in HSE06. The coupling narrows r²SCAN's least direct gap by 0.16 eV, to 0.22 eV, which the shift makes 1.03 eV. It narrows r²SCAN's band gap by 0.18 eV, and the same change turns the 1.19 eV in HSE06 into 1.02 eV.", "Some polarisation reaches 1 per μm at 1.03 eV, and at 1.17 eV all of them do, a spread of 0.14 eV. The first polarisation lies along c and the last perpendicular to the bc plane, 90° apart.", "Up to 8 eV, the mean ε₂, smoothed by 0.1 eV, has peaks of 8.2 at 1.2 eV, 8.0 at 2.2 eV, 7.4 at 3.8 eV and 7.6 at 5.7 eV.", "Light of 589 nm lies above the direct gap, so the index there is the real part of a complex one, which we haven't tested and which can change fast with the wavelength. The mean index doesn't rise from 656 nm to 486, where it is 3.46 and 2.90, so it has no Abbe number.", "Sunlight (AM1.5G) offers 47.4 mA/cm² above the band gap of 1.02 eV, of which a film 500 nm thick on a mirror, with no reflection at its front, absorbs 46.7. With only the radiative loss of a perfect absorber with that gap, a film's efficiency would be 31.2%. That is as uncertain as the absorption near the edge.", "Without the coupling, by the same functional and shift, absorption would reach 1 per μm at 1.35 eV, which is 0.16 eV above its band gap of 1.19 eV; the spread between polarisations would be 0.69 eV; at 589 nm the absorption would be 16 per μm and the index 3.30; a film's efficiency would be 29.1%.", "With an empty 5f shell, the real absorption can begin far under HSE06's gap. UO₃'s begins about 1 eV under it (Wei et al., Chem. Sci. 16, 6744, 2025), and uranyl salts absorb from 2.5 eV (Skrodzki et al., Sci. Rep. 8, 11629, 2018), though our HSE06 gives UO₂F₂ a gap of 5.0 eV. The shift exceeds the unshifted direct gap with the coupling, so the strength of the absorption near the edge is uncertain. r²SCAN misplaces the f levels of Np, so the transitions from or to them are unreliable.", "HSE06's own gap with the coupling is 0.70 eV, where this spectrum takes 1.02.", "The remaining notes are on the crystal's structure and ground state.", "In r²SCAN, a gap as narrow as this crystal's is often half the real one, or less."]}, "run_times": {"this_property": ["r²SCAN single point (10 atoms, 4×4×4 k-mesh): 7 s on 4 vCPUs (AMD EPYC).", "HSE06 single point with band energies (10 atoms, 5×5×5 k-mesh, bands at 7 k-points): 2.3 min on 16 vCPUs (AMD EPYC).", "r²SCAN+SOC single point with band energies (10 atoms, 5×5×5 k-mesh, with a search for the band edges over many further k-points): 59 s on 16 vCPUs (AMD EPYC).", "r²SCAN+SOC ground state and band symmetries (10 atoms, 6×6×6 k-mesh): 35 s on 16 vCPUs (AMD EPYC).", "r²SCAN+SOC single point with independent-particle optics (10 atoms, 5×5×5 k-mesh, 15×15×15 k-mesh for the optics, 132 empty bands): 13 min on 32 vCPUs (AMD EPYC).", "r²SCAN single point with independent-particle optics (10 atoms, 5×5×5 k-mesh, 15×15×15 k-mesh for the optics, 66 empty bands): 2.9 min on 16 vCPUs (Intel Xeon).", "r²SCAN single point with independent-particle optics (10 atoms, 6×6×6 k-mesh, 66 empty bands, k·p interpolation between the k-points): 8.6 min on 4 vCPUs (AMD EPYC).", "Together these used 9.3 vCPU-hours."]}}